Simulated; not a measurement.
{"formula": "NiMn4O8", "space_group": "C2/m", "property": "band gap", "method": {"name": "HSE06, without phonons or spin–orbit coupling", "program": "dft", "known_error": "In our tests on 44 magnetic insulators of 3d metals, HSE06 missed the measured gap, mostly an edge of absorption, by 0.7 eV on average, and was usually too wide."}, "notes": ["The least direct gap is taken within one spin.", "HSE06's band edges were sought on its k-mesh, at points where the ground state's bands lie at or near their edges, and where its own levels pointed to a narrower gap. So a place that symmetry doesn't fix is usually taken from those bands, and is only rough.", "Excitations within a partly filled d shell can absorb light far below this gap.", "Coordinates of k are in the reciprocal axes of the conventional cell.", "The remaining notes are on the crystal's structure and ground state.", "r²SCAN+U can choose the wrong magnetic order, or give one to a crystal that really has none."], "caution": "The crystal's structure or ground state is in some doubt; see the notes after the results.", "structure": {"cell": {"a": 9.719, "b": 5.674, "c": 6.759, "beta": 128.57}, "sites": [["Ni", "2a", 0, 0, 0], ["Mn", "4h", 0, 0.2521, 0.5], ["Mn", "4i", 0.2714, 0, 0.0047], ["O", "4i", 0.0196, 0, 0.7073], ["O", "4i", 0.4997, 0, 0.6912], ["O", "8j", 0.2074, 0.2308, 0.1422]], "relaxed_in": "r²SCAN+U (U = 2.4 eV on Ni and 1.7 eV on Mn)", "starting_structure": "a calculated one from the Alexandria database"}, "values": {"band_gap_eV": 2.73, "gap_type": "indirect", "valence_top_at": "zone-boundary point k = (1, 0, −0.5)", "conduction_bottom_at": "zone-boundary point k = (1, 0, 0)", "least_direct_gap_eV": 3.12, "least_direct_gap_at": "near k = (1, 0.28, −0.5)", "sizes_of_the_largest_moments_within_atomic_spheres_μB": {"Mn": 3.32, "Ni": 1.68}}, "ground_state": {"method": "r²SCAN+U", "program": "dft", "energy_above_hull_meV_per_atom": 61, "band_gap_eV": 1.48, "magnetic_order": "ferrimagnetic"}, "notes_on_the_results": {"notes": ["Both edges belong to the majority spin.", "The remaining notes are on the crystal's structure and ground state.", "Learned potentials relaxed some other structures of this formula and put them higher, and DFT didn't calculate them, so one may still be lower."]}, "run_times": {"this_property": ["HSE06 single point with band energies (13 atoms, 45 k-points, bands at 7 k-points, spin-polarised): 40 s on 16 vCPUs (AMD EPYC)."]}}